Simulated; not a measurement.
{"formula": "Mg2Pd6BP", "space_group": "P-1", "property": "optical response and colour of a metal", "method": {"name": "r²SCAN", "program": "dft", "known_error": "In our tests on 21 metals, its reflectance near 633 nm missed the measured one by 4 percentage points in the median, but by 19 to 28 in copper, TiN and AuAl₂, and in an earlier test by 38 in VN."}, "notes": ["The spectrum is that of independent particles, without local fields or spin–orbit coupling. The free electrons' damping isn't calculated, but taken as 0.1 eV. The transitions between bands are smeared by 0.1 eV, and their lifetimes, which would smooth peaks and dips, are left out.", "A reflectance is a flat surface's at normal incidence, and the colour is that of its mirror reflection in daylight. They and ε are means over polarisations. The film is free-standing and has that mean ε, and the sunlight is AM1.5G. The sphere is far smaller than the wavelength, and a value for a range is a mean over photon energy.", "The lowest plasmon is taken as the first energy at which ε₁ rises through zero with an ε₂ under 2, or under 5 if that zero is sharp."], "structure": {"cell": {"a": 5.508, "b": 5.607, "c": 5.636, "alpha": 72.58, "beta": 67.06, "gamma": 74.03}, "sites": [["Mg", "2i", 0.2201, 0.2814, 0.2985], ["Pd", "2i", 0.1495, 0.3319, 0.8311], ["Pd", "2i", 0.2706, 0.8603, 0.6697], ["Pd", "2i", 0.3112, 0.8046, 0.1704], ["B", "1a", 0, 0, 0], ["P", "1h", 0.5, 0.5, 0.5]], "relaxed_in": "r²SCAN", "starting_structure": "a calculated one from the Alexandria database"}, "values": {"unscreened_plasma_energy_of_free_electrons_eV": 3.99, "least_unscreened_plasma_energy_over_polarisations_eV": 2.98, "polarisation_of_plasmon_and_onset": "in the direction in which the crystal conducts best", "lowest_plasmon_eV": null, "interband_onset_eV": null, "reflectance_percent": {"450 nm": 48, "550 nm": 51, "633 nm": 52, "650 nm": 52}, "permittivity_at_633_nm": {"ε1": -0.14, "ε2": 18}, "interband_ε2": {"0.5 eV": 41, "0.75 eV": 32, "1 eV": 27, "1.25 eV": 22, "1.5 eV": 19, "2 eV": 17, "3 eV": 12, "5 eV": 5.6}, "plasmonic_quality_−ε1/ε2_at_633_nm": 0.01, "colour_CIELAB": {"L*": 77, "a*": 0, "b*": 2, "C*": 2}, "sunlight_absorbed_by_an_opaque_piece_percent": 45, "daylight_through_a_10_nm_film_percent": 27, "width_of_hyperbolic_range_eV": 0.0, "absorption_of_a_small_sphere_in_water_um2_per_um3": {"400 to 700 nm": 18, "700 to 1350 nm": 6.4}, "mean_interband_ε2_from_800_to_2500_nm": 27}, "ground_state": {"method": "r²SCAN", "program": "dft", "energy_above_hull_meV_per_atom": 84, "magnetic_order": "none"}, "notes_on_the_results": {"notes": ["The free electrons' plasma energy is 3.99 eV (4.6 at 40° from b, 4.2 at 42° from a and 3.0 at 29° from c). The plasmon is given for light polarised in the direction in which the crystal conducts best. That polarisation's ε₁ first rises through zero at 1.41 eV, but with an ε₂ of 20 that is too damped to count as a plasmon. That polarisation has no plasmon up to 24 eV.", "For light polarised in the direction in which the crystal conducts best, the ε₂ of the transitions between bands is already over 1 at 0.3 eV, the lowest energy that is looked at, so no onset is given.", "At 633 nm, by axis, ε is −3.5 + 19i at 48° from c, 0.00 + 16i at 36° from a and 3.1 + 18i at 19° from b. Depending on the polarisation, the reflectance runs from 49 to 56%, a contrast of 7 points.", "The absorption of a small sphere of it in water has no strong, clear peak between 0.5 and 5 eV, but rises to 69 μm² per μm³ by 5 eV. The sphere's plasmon needs ε₁ near −3.5 and a small ε₂.", "From 4.17 eV to 8 eV, the highest that is looked at, ε₁ is negative for one polarisation and positive for another, and that is the widest of several such stretches. But to count as hyperbolic it has to be larger in size than ε₂ in both, and no such range is 0.05 eV wide. Within that stretch it comes nearest at 4.65 eV, where ε is −1.4 + 6.5i at 54° from a and 1.1 + 5.1i at 30° from c."]}, "run_times": {"this_property": ["r²SCAN single point with independent-particle optics (10 atoms, 441 k-points, 147 bands, k·p interpolation between the k-points): 84 s on 16 vCPUs (AMD EPYC)."]}}